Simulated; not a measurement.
{"formula": "PrRhSn", "space_group": "P-62m", "property": "electric field gradients and quadrupole couplings", "method": {"name": "r²SCAN", "program": "our DFT code", "known_error": "In our tests on 74 crystals, 83 quadrupole couplings of various elements lay typically 10% from the measured ones, and within 25% four times in five, though small ones can be far off."}, "notes": ["The gradients are for atoms at rest. Vzz is the tensor's principal value of largest size. A site's number counts its element's sites in the structure's order.", "Spin–orbit coupling is left out, which can move the gradients at and beside Sn. In our tests it moved some heavy elements' by next to nothing, and Bi's in Bi₂Se₃ by over half.", "In our tests on five metals of lanthanides with 4f in the core, each relaxed in both codes, our DFT code's and VASP's gradients at atoms other than the lanthanide and Pt differed by up to a quarter, and small ones and their asymmetries by more.", "The remaining notes are on the crystal's structure and ground state.", "Pr is calculated as trivalent, with its 4f electrons held in the core, so their moment and levels are left out. Its PAW file is pslibrary's, regenerated with an added f projector that was set by agreement with VASP.", "The ground state's values with spin–orbit coupling are our DFT code's without it, plus the changes that VASP finds in r²SCAN, since our DFT code can't add it with our PAW files that hold 4f electrons in the core."], "caution": "Some of these results are doubtful; see the notes after them.", "structure": {"cell": {"a": 7.477, "c": 4.196}, "sites": [["Pr", "3f", 0.4146, 0, 0], ["Rh", "1a", 0, 0, 0], ["Rh", "2d", "1/3", "2/3", 0.5], ["Sn", "3g", 0.7527, 0, 0.5]], "relaxed_in": "r²SCAN", "starting_structure": "a calculated one from the Materials Project"}, "values": {"sites": {"Pr": {"Vzz_1e21_V_per_m2": null}, "Rh1": {"Vzz_1e21_V_per_m2": 0.35, "asymmetry": 0.0, "Vzz_axis": "along c"}, "Rh2": {"Vzz_1e21_V_per_m2": 13.9, "asymmetry": 0.0, "Vzz_axis": "along c"}, "Sn": {"Vzz_1e21_V_per_m2": -8.45, "asymmetry": 0.79}}}, "ground_state": {"method": "r²SCAN", "program": "our DFT code", "energy_above_hull_meV_per_atom": 0, "magnetic_order_without_4f_moments": "none"}, "notes_on_the_results": {"notes": ["In 10²¹ V/m², Vzz comes out as −6.97 (asymmetry 0.95) at Pr. That isn't given as a value, since the 4f electrons are frozen as a round shell, which leaves out their own gradient.", "By Löwdin's projections, Rh1's d orbitals hold 8.43 electrons, and dxy + dx²−y² − (dxz + dyz)/2 − dz² is +0.13, with z along the axis of Vzz; Rh2's d orbitals hold 8.50 electrons, and dxy + dx²−y² − (dxz + dyz)/2 − dz² is −0.02, with z along the axis of Vzz. These counts move charge from anions to cations, so they compare only between sites with like neighbours, and to about 0.03 electron. A positive imbalance makes Vzz more positive, but uneven p orbitals, which aren't counted, often outweigh it.", "At Sn, a coarser mesh of k-points may change the gradient by up to a quarter, or by 0.04 × 10²¹ V/m² where it is small.", "Where the asymmetry is near 1, Vzz's sign and axis say little.", "The remaining notes are on the crystal's structure and ground state.", "Learned potentials relaxed some other structures of this formula and put them higher, and DFT didn't calculate them, so one may still be lower."]}, "run_times": {"this_property": ["Our DFT code, r²SCAN single point with electric field gradients (9 atoms, 2,420 k-points): 22 s on 16 vCPUs (AMD EPYC).", "Our DFT code, r²SCAN single point with electric field gradients (9 atoms, 1,215 k-points): 39 s on 4 vCPUs (AMD EPYC).", "Our DFT code, r²SCAN single point (9 atoms, 588 k-points): 46 s on 4 vCPUs (AMD EPYC).", "Together these used 12 vCPU-minutes."]}}